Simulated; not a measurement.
{"material": "Si₀.₉₃₇₅Ge₀.₀₆₂₅/Si₀.₃₇₅Ge₀.₆₂₅ on Si₀.₉₃₇₅Ge₀.₀₆₂₅(001)", "family": "junctions of silicon, germanium and tin", "design": {"substrate": "Si0.9375Ge0.0625", "face": "001", "first": "Si0.9375Ge0.0625", "second": "Si0.375Ge0.625"}, "junction": "Si₀.₉₃₇₅Ge₀.₀₆₂₅/Si₀.₃₇₅Ge₀.₆₂₅ on Si₀.₉₃₇₅Ge₀.₀₆₂₅(001)", "substrate": "Si0.9375Ge0.0625", "face": "001", "method": "VASP. Each layer is strained to the substrate's lattice and relaxed in r²SCAN+rVV10. Its band edges are HSE06's, plus the shift that spin–orbit coupling gives the valence edge in r²SCAN. A superlattice of the two, relaxed in r²SCAN, lines them up. An alloy's conduction edge is the centre of its lowest unfolded valley. Its valence edge comes from the centre of its cell's three top levels, split again by the standard three-band formula, with its parents' calculated splitting under this strain and the cell's own strength of spin–orbit coupling.", "check_against_measurements": {"summary": "Against 19 measured junctions on (001), the barrier for holes missed by 0.10 eV on average, which passed narrowly. Most were measured by only one laboratory each, 17 have pure silicon as one side, and only three differ in tin, by up to 10%. The four barriers for electrons all join silicon to alloys with at most 35% germanium, so those in germanium-rich or tin alloys are unchecked, as are junctions of germanium with its tin alloys, the (110) face and the gaps.", "properties": {"barrier for holes": {"bar": "met", "least_change_taken_as_resolved": "0.2 eV"}, "barrier for electrons": {"bar": "missed, with only four measured junctions against the six needed, though those were 0.05 eV off on average", "least_change_taken_as_resolved": "0.2 eV"}}}, "limits": "The atoms are at rest and the interfaces abrupt. Each layer is taken as coherent and uniform, whether or not it could be grown so. This method's gaps are mostly too small, by up to about 0.3 eV in cubic III–V compounds, 0.5 in cubic II–VI ones and 0.9 in ZnO, so it can close a narrow gap that is really open. Against the centre of the top levels in cells of 256 atoms, in r²SCAN without spin–orbit coupling, an alloy's valence edge was mostly within 0.04 eV, but up to 0.12 too low in alloys of very unlike anions, whose highest, partly localised level lay up to 0.18 above it. The small cell also mixes the valleys, so the conduction edge can lie 0.3 eV above the cell's lowest level, and is then uncertain by about 0.1.", "definition": "A barrier is the step in energy that a carrier meets in passing from the first layer into the second, as the mean of the superlattice's two interfaces. For electrons it is the second layer's conduction edge less the first's, and for holes the first layer's valence edge less the second's.", "barriers_eV": {"HSE06": {"electrons": 0.217, "holes": -0.542}, "HSE06 with spin–orbit coupling": {"electrons": 0.217, "holes": -0.589}}, "alignment_as_calculated": "of type II, with electrons in the first layer and holes in the second, whose edges lie 0.51 eV apart", "first_layer": {"material": "Si0.9375Ge0.0625", "cell": "one special quasirandom structure of 32 atoms", "unstrained_a_by_Vegards_law_A": 5.445, "mean_strain_in_plane_percent": 0.0, "strain_along_growth_axis_percent": -0.03, "mean_tensile_stress_in_plane_GPa": 0.1, "mean_bond_lengths_A": {"Si–Ge": 2.386, "Si–Si": 2.354}, "band_gap_eV": {"HSE06": 1.116, "HSE06 with spin–orbit coupling": 1.094}, "HSE06_valleys_above_conduction_edge_eV": {"Δ": [0.01, 0.01, 0.0], "X": [0.14, 0.12, 0.11], "L": [1.02, 1.02, 1.02, 1.02], "Γ": [2.15]}, "splitting_of_top_two_valence_bands_from_its_parents_under_this_strain_eV": 0.0, "small_cells_own_highest_level_above_the_valence_edge_eV": 0.001, "structure_before_relaxing": {"cell_A": [[7.7, 0.0, 0.0], [0.0, 7.7, 0.0], [0.0, 0.0, 10.89]], "symbols": ["Si", "Si", "Si", "Si", "Si", "Si", "Si", "Si", "Si", "Si", "Si", "Si", "Si", "Si", "Si", "Si", "Si", "Si", "Si", "Si", "Si", "Ge", "Si", "Si", "Si", "Si", "Si", "Si", "Si", "Si", "Si", "Ge"], "positions_A": [[0.0, 0.0, 0.681], [1.925, 0.0, 2.042], [1.925, 1.925, 3.403], [0.0, 1.925, 4.764], [0.0, 0.0, 6.126], [1.925, 0.0, 7.487], [1.925, 1.925, 8.848], [0.0, 1.925, 10.209], [0.0, 3.85, 0.681], [1.925, 3.85, 2.042], [1.925, 5.775, 3.403], [0.0, 5.775, 4.764], [0.0, 3.85, 6.126], [1.925, 3.85, 7.487], [1.925, 5.775, 8.848], [0.0, 5.775, 10.209], [3.85, 0.0, 0.681], [5.775, 0.0, 2.042], [5.775, 1.925, 3.403], [3.85, 1.925, 4.764], [3.85, 0.0, 6.126], [5.775, 0.0, 7.487], [5.775, 1.925, 8.848], [3.85, 1.925, 10.209], [3.85, 3.85, 0.681], [5.775, 3.85, 2.042], [5.775, 5.775, 3.403], [3.85, 5.775, 4.764], [3.85, 3.85, 6.126], [5.775, 3.85, 7.487], [5.775, 5.775, 8.848], [3.85, 5.775, 10.209]]}, "structure_after_relaxing": {"cell_A": [[7.7, 0.0, 0.0], [0.0, 7.7, 0.0], [0.0, 0.0, 10.886]], "symbols": ["Si", "Si", "Si", "Si", "Si", "Si", "Si", "Si", "Si", "Si", "Si", "Si", "Si", "Si", "Si", "Si", "Si", "Si", "Si", "Si", "Si", "Ge", "Si", "Si", "Si", "Si", "Si", "Si", "Si", "Si", "Si", "Ge"], "positions_A": [[-0.0, 0.001, 0.679], [1.922, 0.004, 2.045], [1.921, 1.929, 3.402], [0.003, 1.928, 4.759], [0.023, 0.003, 6.1], [1.922, 0.003, 7.479], [1.924, 1.926, 8.845], [0.003, 1.928, 10.21], [0.004, 3.85, 0.684], [1.922, 3.847, 2.045], [1.925, 5.772, 3.396], [0.004, 5.772, 4.758], [0.001, 3.847, 6.12], [1.922, 3.847, 7.48], [1.902, 5.775, 8.826], [0.004, 5.772, 10.21], [3.851, 0.024, 0.699], [5.779, 0.004, 2.046], [5.779, 1.925, 3.408], [3.846, 1.928, 4.759], [3.827, -0.0, 6.105], [5.778, 0.003, 7.479], [5.776, 1.948, 8.865], [3.847, 1.929, 10.211], [3.847, 3.827, 0.704], [5.779, 3.847, 2.046], [5.775, 5.776, 3.402], [3.847, 5.772, 4.758], [3.85, 3.851, 6.125], [5.779, 3.847, 7.481], [5.799, 5.752, 8.845], [3.848, 5.772, 10.211]]}}, "second_layer": {"material": "Si0.375Ge0.625", "cell": "one special quasirandom structure of 32 atoms", "unstrained_a_by_Vegards_law_A": 5.568, "mean_strain_in_plane_percent": -2.21, "strain_along_growth_axis_percent": 1.37, "mean_tensile_stress_in_plane_GPa": -3.6, "mean_bond_lengths_A": {"Ge–Ge": 2.417, "Si–Ge": 2.376, "Si–Si": 2.343}, "band_gap_eV": {"HSE06": 0.791, "HSE06 with spin–orbit coupling": 0.722}, "HSE06_valleys_above_conduction_edge_eV": {"Δ": [0.0, 0.0, 0.3], "X": [0.14, 0.13, 0.39], "L": [0.48, 0.45, 0.48, 0.49], "Γ": [1.5]}, "splitting_of_top_two_valence_bands_from_its_parents_under_this_strain_eV": 0.106, "small_cells_own_highest_level_above_the_valence_edge_eV": 0.0, "structure_before_relaxing": {"cell_A": [[7.7, 0.0, 0.0], [0.0, 7.7, 0.0], [0.0, 0.0, 11.372]], "symbols": ["Si", "Ge", "Ge", "Ge", "Ge", "Ge", "Si", "Ge", "Si", "Ge", "Si", "Ge", "Ge", "Ge", "Ge", "Ge", "Si", "Si", "Si", "Ge", "Ge", "Ge", "Ge", "Si", "Si", "Ge", "Ge", "Si", "Ge", "Si", "Ge", "Si"], "positions_A": [[0.0, 0.0, 0.711], [1.925, 0.0, 2.132], [1.925, 1.925, 3.554], [0.0, 1.925, 4.975], [0.0, 0.0, 6.397], [1.925, 0.0, 7.818], [1.925, 1.925, 9.24], [0.0, 1.925, 10.662], [0.0, 3.85, 0.711], [1.925, 3.85, 2.132], [1.925, 5.775, 3.554], [0.0, 5.775, 4.975], [0.0, 3.85, 6.397], [1.925, 3.85, 7.818], [1.925, 5.775, 9.24], [0.0, 5.775, 10.662], [3.85, 0.0, 0.711], [5.775, 0.0, 2.132], [5.775, 1.925, 3.554], [3.85, 1.925, 4.975], [3.85, 0.0, 6.397], [5.775, 0.0, 7.818], [5.775, 1.925, 9.24], [3.85, 1.925, 10.662], [3.85, 3.85, 0.711], [5.775, 3.85, 2.132], [5.775, 5.775, 3.554], [3.85, 5.775, 4.975], [3.85, 3.85, 6.397], [5.775, 3.85, 7.818], [5.775, 5.775, 9.24], [3.85, 5.775, 10.662]]}, "structure_after_relaxing": {"cell_A": [[7.7, 0.0, 0.0], [0.0, 7.7, 0.0], [0.0, 0.0, 11.288]], "symbols": ["Si", "Ge", "Ge", "Ge", "Ge", "Ge", "Si", "Ge", "Si", "Ge", "Si", "Ge", "Ge", "Ge", "Ge", "Ge", "Si", "Si", "Si", "Ge", "Ge", "Ge", "Ge", "Si", "Si", "Ge", "Ge", "Si", "Ge", "Si", "Ge", "Si"], "positions_A": [[-0.025, 0.002, 0.733], [1.936, -0.032, 2.089], [1.928, 1.929, 3.504], [-0.036, 1.926, 4.905], [0.005, 0.003, 6.355], [1.938, 0.027, 7.796], [1.955, 1.922, 9.217], [0.022, 1.925, 10.61], [0.003, 3.85, 0.717], [1.937, 3.882, 2.088], [1.954, 5.771, 3.525], [0.023, 5.773, 4.911], [-0.026, 3.847, 6.374], [1.937, 3.824, 7.796], [1.952, 5.779, 9.224], [-0.012, 5.776, 10.634], [3.875, 0.005, 0.685], [5.764, 0.024, 2.084], [5.77, 1.901, 3.476], [3.885, 1.926, 4.905], [3.845, -0.024, 6.32], [5.763, -0.008, 7.772], [5.745, 1.953, 9.188], [3.83, 1.925, 10.609], [3.847, 3.847, 0.669], [5.764, 3.824, 2.082], [5.745, 5.801, 3.498], [3.829, 5.773, 4.911], [3.876, 3.873, 6.339], [5.763, 3.858, 7.771], [5.748, 5.747, 9.194], [3.863, 5.776, 10.631]]}}, "superlattice_before_relaxing": {"cell_A": [[7.7, 0.0, 0.0], [0.0, 7.7, 0.0], [0.0, 0.0, 33.262]], "symbols": ["Si", "Si", "Si", "Si", "Si", "Si", "Si", "Si", "Si", "Si", "Si", "Si", "Si", "Si", "Si", "Si", "Si", "Si", "Si", "Si", "Si", "Ge", "Si", "Si", "Si", "Si", "Si", "Si", "Si", "Si", "Si", "Ge", "Si", "Si", "Si", "Si", "Si", "Si", "Si", "Si", "Si", "Si", "Si", "Si", "Si", "Si", "Si", "Si", "Si", "Ge", "Ge", "Ge", "Ge", "Ge", "Si", "Ge", "Si", "Ge", "Si", "Ge", "Ge", "Ge", "Ge", "Ge", "Si", "Si", "Si", "Ge", "Ge", "Ge", "Ge", "Si", "Si", "Ge", "Ge", "Si", "Ge", "Si", "Ge", "Si", "Si", "Ge", "Ge", "Ge", "Si", "Ge", "Si", "Ge", "Si", "Si", "Si", "Ge", "Si", "Ge", "Ge", "Si"], "positions_A": [[7.7, 0.001, 0.679], [1.922, 0.004, 2.045], [1.921, 1.929, 3.402], [0.003, 1.928, 4.759], [0.023, 0.003, 6.1], [1.922, 0.003, 7.479], [1.924, 1.926, 8.845], [0.003, 1.928, 10.21], [0.004, 3.85, 0.684], [1.922, 3.847, 2.045], [1.925, 5.772, 3.396], [0.004, 5.772, 4.758], [0.001, 3.847, 6.12], [1.922, 3.847, 7.48], [1.902, 5.775, 8.826], [0.004, 5.772, 10.21], [3.851, 0.024, 0.699], [5.779, 0.004, 2.046], [5.779, 1.925, 3.408], [3.846, 1.928, 4.759], [3.827, 7.7, 6.105], [5.778, 0.003, 7.479], [5.776, 1.948, 8.865], [3.847, 1.929, 10.211], [3.847, 3.827, 0.704], [5.779, 3.847, 2.046], [5.775, 5.776, 3.402], [3.847, 5.772, 4.758], [3.85, 3.851, 6.125], [5.779, 3.847, 7.481], [5.799, 5.752, 8.845], [3.848, 5.772, 10.211], [7.7, 0.001, 11.566], [1.922, 0.004, 12.931], [1.921, 1.929, 14.288], [0.003, 1.928, 15.645], [0.004, 3.85, 11.571], [1.922, 3.847, 12.932], [1.925, 5.772, 14.283], [0.004, 5.772, 15.644], [3.851, 0.024, 11.586], [5.779, 0.004, 12.932], [5.779, 1.925, 14.294], [3.846, 1.928, 15.645], [3.847, 3.827, 11.591], [5.779, 3.847, 12.933], [5.775, 5.776, 14.288], [3.847, 5.772, 15.644], [7.676, 0.002, 17.063], [1.936, 7.669, 18.419], [1.928, 1.929, 19.833], [7.664, 1.926, 21.234], [0.005, 0.003, 22.685], [1.938, 0.027, 24.126], [1.955, 1.922, 25.546], [0.022, 1.925, 26.94], [0.003, 3.85, 17.047], [1.937, 3.882, 18.417], [1.954, 5.771, 19.855], [0.023, 5.773, 21.24], [7.674, 3.847, 22.703], [1.937, 3.824, 24.125], [1.952, 5.779, 25.554], [7.688, 5.776, 26.963], [3.875, 0.005, 17.015], [5.764, 0.024, 18.414], [5.77, 1.901, 19.806], [3.885, 1.926, 21.234], [3.845, 7.676, 22.649], [5.763, 7.693, 24.101], [5.745, 1.953, 25.517], [3.83, 1.925, 26.938], [3.847, 3.847, 16.999], [5.764, 3.824, 18.412], [5.745, 5.801, 19.828], [3.829, 5.773, 21.24], [3.876, 3.873, 22.668], [5.763, 3.858, 24.101], [5.748, 5.747, 25.524], [3.863, 5.776, 26.96], [7.676, 0.002, 28.351], [1.936, 7.669, 29.707], [1.928, 1.929, 31.121], [7.664, 1.926, 32.523], [0.003, 3.85, 28.335], [1.937, 3.882, 29.705], [1.954, 5.771, 31.143], [0.023, 5.773, 32.528], [3.875, 0.005, 28.303], [5.764, 0.024, 29.702], [5.77, 1.901, 31.094], [3.885, 1.926, 32.522], [3.847, 3.847, 28.287], [5.764, 3.824, 29.7], [5.745, 5.801, 31.116], [3.829, 5.773, 32.528]]}, "superlattice_after_relaxing": {"cell_A": [[7.7, 0.0, 0.0], [0.0, 7.7, 0.0], [0.0, 0.0, 33.262]], "symbols": ["Si", "Si", "Si", "Si", "Si", "Si", "Si", "Si", "Si", "Si", "Si", "Si", "Si", "Si", "Si", "Si", "Si", "Si", "Si", "Si", "Si", "Ge", "Si", "Si", "Si", "Si", "Si", "Si", "Si", "Si", "Si", "Ge", "Si", "Si", "Si", "Si", "Si", "Si", "Si", "Si", "Si", "Si", "Si", "Si", "Si", "Si", "Si", "Si", "Si", "Ge", "Ge", "Ge", "Ge", "Ge", "Si", "Ge", "Si", "Ge", "Si", "Ge", "Ge", "Ge", "Ge", "Ge", "Si", "Si", "Si", "Ge", "Ge", "Ge", "Ge", "Si", "Si", "Ge", "Ge", "Si", "Ge", "Si", "Ge", "Si", "Si", "Ge", "Ge", "Ge", "Si", "Ge", "Si", "Ge", "Si", "Si", "Si", "Ge", "Si", "Ge", "Ge", "Si"], "positions_A": [[7.697, -0.003, 0.701], [1.928, -0.001, 2.043], [1.932, 1.933, 3.387], [0.003, 1.93, 4.737], [0.025, 0.008, 6.091], [1.92, 0.006, 7.476], [1.925, 1.926, 8.845], [0.006, 1.93, 10.211], [-0.01, 3.852, 0.686], [1.928, 3.85, 2.02], [1.924, 5.766, 3.391], [0.007, 5.769, 4.759], [0.001, 3.842, 6.114], [1.921, 3.844, 7.477], [1.901, 5.774, 8.822], [0.006, 5.77, 10.211], [3.851, -0.027, 0.686], [5.771, -0.013, 2.048], [5.768, 1.925, 3.391], [3.847, 1.93, 4.756], [3.825, 7.701, 6.101], [5.78, 0.004, 7.477], [5.776, 1.95, 8.867], [3.845, 1.931, 10.213], [3.858, 3.876, 0.671], [5.771, 3.862, 2.044], [5.775, 5.774, 3.416], [3.842, 5.769, 4.759], [3.849, 3.849, 6.125], [5.78, 3.845, 7.478], [5.801, 5.75, 8.845], [3.846, 5.77, 10.213], [7.702, 0.001, 11.563], [1.92, 0.004, 12.93], [1.918, 1.916, 14.302], [0.002, 1.919, 15.669], [0.009, 3.849, 11.577], [1.92, 3.847, 12.954], [1.926, 5.785, 14.297], [-0.01, 5.783, 15.643], [3.85, 0.026, 11.586], [5.782, 0.008, 12.928], [5.785, 1.924, 14.3], [3.85, 1.919, 15.648], [3.843, 3.825, 11.6], [5.781, 3.843, 12.932], [5.776, 5.778, 14.274], [3.862, 5.783, 15.643], [7.677, -0.01, 17.024], [1.93, 7.666, 18.404], [1.923, 1.933, 19.811], [7.664, 1.928, 21.224], [0.006, 0.004, 22.68], [1.939, 0.029, 24.125], [1.955, 1.923, 25.552], [0.022, 1.926, 26.948], [-0.001, 3.862, 16.994], [1.93, 3.885, 18.386], [1.95, 5.767, 19.839], [0.026, 5.771, 21.237], [7.674, 3.845, 22.701], [1.938, 3.822, 24.125], [1.951, 5.779, 25.558], [7.687, 5.775, 26.973], [3.876, -0.001, 17.013], [5.773, 0.016, 18.399], [5.777, 1.903, 19.782], [3.885, 1.927, 21.213], [3.845, 7.679, 22.639], [5.763, 7.693, 24.1], [5.743, 1.953, 25.521], [3.829, 1.926, 26.947], [3.854, 3.853, 16.983], [5.773, 3.834, 18.391], [5.75, 5.8, 19.822], [3.828, 5.772, 21.228], [3.875, 3.871, 22.66], [5.761, 3.857, 24.1], [5.747, 5.747, 25.528], [3.862, 5.775, 26.969], [7.674, 0.003, 28.362], [1.937, 7.67, 29.717], [1.93, 1.922, 31.144], [7.665, 1.918, 32.555], [0.004, 3.849, 28.352], [1.938, 3.881, 29.731], [1.954, 5.779, 31.162], [0.017, 5.781, 32.549], [3.876, 0.005, 28.313], [5.762, 0.027, 29.717], [5.767, 1.898, 31.121], [3.882, 1.918, 32.565], [3.846, 3.846, 28.303], [5.762, 3.82, 29.72], [5.743, 5.802, 31.129], [3.832, 5.781, 32.557]]}, "run_times": ["r²SCAN+rVV10 relaxation of a strained layer in VASP, 2 runs (32 atoms): 680 to 1,130 s each on 16 vCPUs (AMD EPYC, Intel Xeon).", "r²SCAN and HSE06 levels of a strained layer in VASP, 2 runs (32 atoms): 369 to 1,809 s each on 16 vCPUs (Intel Xeon).", "r²SCAN levels of a strained layer, without and with spin–orbit coupling, in VASP, 2 runs (32 atoms): 329 to 606 s each on 16 vCPUs (AMD EPYC, Intel Xeon).", "r²SCAN relaxation of the superlattice in VASP, 2 runs (96 atoms): 656 to 4,997 s each on 60 vCPUs (AMD EPYC)."]}